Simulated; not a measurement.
{"formula": "RbH2AsO3Se", "space_group": "Cm", "property": "spin–orbit splittings at the band edges", "method": {"name": "r²SCAN with spin–orbit coupling", "program": "dft", "known_error": "In our tests on 11 semiconductors with no atom heavier than tellurium, r²SCAN's split-off energies were typically 5% under the measured ones (in Carrier and Wei, arXiv:cond-mat/0403409), while its gaps are usually too narrow, and its spin splittings have had only one test against measurement (Sakano et al., arXiv:1205.3005)."}, "notes": ["The bands, and so the gap, were made self-consistent with spin–orbit coupling, with no atom moved.", "Coordinates of k are in the reciprocal axes of the conventional cell.", "The remaining notes are on the crystal's structure and ground state.", "The gap in r²SCAN is typically 20 to 30% too narrow, by our tests."], "structure": {"cell": {"a": 6.851, "b": 6.633, "c": 6.299, "beta": 108.3}, "sites": [["Rb", "2a", 0, 0, 0], ["H", "4b", 0.1656, 0.1934, 0.6051], ["As", "2a", 0.4931, 0, 0.5121], ["O", "2a", 0.2473, 0, 0.5084], ["O", "4b", 0.1111, 0.3003, 0.6863], ["Se", "2a", 0.5506, 0, 0.1829]], "relaxed_in": "r²SCAN", "starting_structure": "a calculated one from the Alexandria database"}, "values": {"r²SCAN_gap_without_the_coupling_eV": 3.36, "r²SCAN_gap_with_the_coupling_eV": 3.26, "valence_top_at": "near k = (0, 0.08, 0.46)", "conduction_bottom_at": "Γ", "valence_spin_splitting_meV": 29, "valence_spin_splitting_coefficient_α_eV_Å": 0.19, "conduction_spin_splitting_meV": 0, "conduction_spin_splitting_coefficient_α_eV_Å": 0.11}, "ground_state": {"method": "r²SCAN", "program": "dft", "energy_above_hull_meV_per_atom": 0, "magnetic_order": "none"}, "notes_on_the_results": {"notes": ["Without the coupling, neither edge is a threefold level that lies clear of the other bands, so no split-off energy is given.", "Spins at the valence edge: the band's two branches lie 29 meV apart. The edge lies 0.090 Å⁻¹ from the zone-boundary point k = (0, 0, 0.5), where time reversal makes them meet, and 3.9 meV higher than the band there. Near that point they part by 2αk, with a linear coefficient α of 0.19 eV Å along [0 1 0] and next to nothing across it. The spins keep mostly to one axis, roughly along [0 0 1]. Their component along it makes up 100% of their squared length, with each direction of k weighted by its splitting squared. Rashba's pattern makes up 50% of the spins' squared length, with the same weights.", "Spins at the conduction edge: the band's two branches lie within 1 meV of each other. Near Γ they part by 2αk, with a linear coefficient α of 0.11 eV Å roughly across [1 0 −3] and next to nothing along it. The spins circle round the point at right angles to k, in Rashba's pattern. Their component along any one axis makes up at most 57% of their squared length, with each direction of k weighted by its splitting squared. Rashba's pattern makes up 99% of the spins' squared length, with the same weights."]}, "run_times": {"this_property": ["r²SCAN+SOC single point with band energies (8 atoms, 75 k-points, with a search for the band edges over many further k-points): 13 s on 16 vCPUs (Intel Xeon)."]}}